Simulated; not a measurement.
{"defect": "interstitial In", "place": "5.7 Å into the amorphous InGa₃Zn₂O₈ from interface 2, amorphous InGa₃Zn₂O₈ over amorphous Al₂O₃", "stack": "amorphous Al₂O₃ on amorphous InGa₃Zn₂O₈", "series": ["interstitial In in a stack of amorphous Al₂O₃ on amorphous InGa₃Zn₂O₈, by its depth at interface 1, amorphous InGa₃Zn₂O₈ under amorphous Al₂O₃"], "model": "The clean cell has 270 atoms and is 11.0 × 11.0 Å in the plane. It repeats 14 Å of amorphous InGa₃Zn₂O₈ and 11 Å of amorphous Al₂O₃, with no vacuum. The periodic stack has 14 Å of amorphous InGa₃Zn₂O₈ and 11 Å of amorphous Al₂O₃, with two abrupt interfaces and no hydrogen. Both glasses were melted and quenched together, with walls to keep their cations from mixing, on the learned potential NEP89, and then annealed on the learned potential PET-MAD, while a restraint kept the layers from polarising along the normal. This one was chosen from 8 that r²SCAN relaxed, by their energies, gaps, built-in fields and odd coordinations. It was quenched as InGaZnO₄, and Ga then replaced half of the In, evenly in depth and on the sites with fewer neighbours. r²SCAN aged it by keeping whichever of 1022 local disturbances lowered it, and relaxed its atoms and its period at a fixed area. The glass rearranged on that replacement, with atoms moving by up to 2.2 Å, so a site may have other neighbours than in the InGaZnO₄ stack. It is one model of many possible local structures.", "method": "Plane-wave PAW DFT in our DFT code, with waves that fade out about a cutoff of 510 eV and end at 561, the one k-point (¼, ¼, ¼) and 0.01 eV of Gaussian smearing. The meta-GGA r²SCAN and the screened hybrid HSE06 each relaxed all the atoms, at a fixed lattice. The learned potential PET-MAD, which knows no charge, relaxed 74 starts near this site and proposed 18 forms. Rough neutral single points, and then the relaxed states' orbitals, suggested which charges could be stable with the Fermi level between about 0.0 and 3.1 eV on HSE06's scale below. No charge past ±4 was tried, nor past ±2 in a cell that differs from the clean one only by an O atom or an added H. r²SCAN relaxed the likeliest forms, and some that were built by rule, with the charge +4, +3, +2, +1 or 0. In each charge that it held, it also relaxed any new form among the lowest two that another learned potential found from those forms and 32 or more distortions. That search had two rounds, whose starts and forms are counted together, repeats included. The second had more and other distortions, and handed up to twice as many forms to r²SCAN. HSE06 relaxed the lowest of them and further starts, with the charge +3, +2, +1 or 0. Each charge's lowest state was then solved again, in every functional, with a free spin and a search for lower electronic states. A charge counts only if it stays at the defect. Its periodic images are removed by this study's own solution of Komsa and Pasquarello's model, with a Gaussian charge and a fitted dipole between layers of calculated permittivity, lined up at the far atoms. As a check, HSE06 relaxed each state again in a cell of twice the area, without that search. A layer's band edges are calculated apart, in the same functional on a k-mesh, and lined up by the potential at its inner atoms. They are the bulk material's, and lack a thin layer's confinement, though a monolayer's are those of the lone sheet. A crystal's have r²SCAN's shift from spin–orbit coupling, which nothing else has, and a glass's lie in the tails of its bands. No energy has vibrations or temperature.", "known_errors": "Against 10 measured levels of dangling bonds at Si and SiC under SiO₂, HSE06 was 0.58 eV off on average (28% of the gap). That failed our check, as it did no better between like cases than predicting no change. On Si its +1/0 levels were on average 0.31 eV too low (28%), and its 0/−1 levels 0.13 eV too high (12%). On SiC those of a C adatom over a second-layer C, which may not be the measured centre, were 2.01 eV too high (62%). Against 46 measured levels of main-group defects in bulk crystals, placed in the middle of such stacks' channels, HSE06 gave a value for 43, and was 0.13 eV off on average (7% of the gap). That missed our marks, but beat predicting no change between like cases. Against 24 measured levels of transition metals placed likewise, HSE06 was 0.18 eV off on average (13% of the gap). That passed our check. Against 9 measured levels in insulators, which are less surely assigned, HSE06 gave a value for 7, and was 0.54 eV off on average (8% of the insulator's calculated gap), mostly too low. That missed our marks, but beat predicting no change between like cases. Against 36 measured valence offsets at insulators, HSE06 was 0.73 eV off on average (36% of their size), mostly too low. That missed our marks, but beat predicting no change between like cases. HSE06's isotropic hyperfine couplings were a median of 22% from 9 measured ones. That missed our marks, but beat predicting no change between like cases. A 4×4 k-mesh moved r²SCAN's formation energies of seven defects by up to 0.03 eV (about 1%) in a stack on Si that is 12 Å wide, and a Si vacancy's by 0.18 eV (about 5%) in one of 11 Å. The search for forms had one round unless the method says two, and it can miss a lower one, above all in a glass. After one round, a harder search put some charge over 0.1 eV lower in r²SCAN in 18 of 70 random defects, by 0.55 eV on average (19% of those formation energies) and up to 1.3. After two, a third round did so in 8 of 50 others, by 0.47 eV on average (23% of those formation energies) and up to 1.0. A state with fewer than two unpaired electrons had our DFT code's light search for lower electronic states, and its standard one lowered none of 180 such states. In 139 defects, VASP's r²SCAN levels on the same structures differed by 0.02 eV on average (0.8% of the first layer's HSE06 gap).", "notes": ["A cell of twice the area moves HSE06's energy of charge +3 by +0.29 eV, so the values aren't converged to better than that.", "A level within about 1 eV of an edge of amorphous InGa₃Zn₂O₈ may be that of a carrier which the glass traps by itself, beside the defect.", "In HSE06 the valence band of amorphous Al₂O₃ reaches into the gap of amorphous InGa₃Zn₂O₈, to 0.41 eV, so a level or a Fermi level under that lies in that band.", "At a level outside the gap of amorphous InGa₃Zn₂O₈, one of the two charges would in time give its carrier to those bands. It stays at the defect here, since this thin cell's gap is wider or its own atoms hold it."], "conventions": "Edges, levels and orbitals count from each functional's own valence edge of amorphous InGa₃Zn₂O₈, where that layer comes nearest to the defect. A formation energy has the Fermi level there, and exchanges atoms with tetragonal In. A solid element has its r²SCAN structure, a dense k-mesh, and no spin unless it's Cr, Mn, Fe, Co or Ni. A hybrid's energy for a metal is a doubtful zero, as the program often warned there of an unstable state, and its search lowered Co and Ni by 0.1 to 0.3 eV an atom. Atoms keep their numbers in the clean stack. The near atoms' places count from the defect's centre, with z across the layers. Each is at its periodic image nearest that, so a bond may cross the cell's edge. An IAO charge is an atom's charge in our DFT code's intrinsic atomic orbitals. A distortion includes any shift of whole layers against each other, which so small a cell can exaggerate.", "band_edges_eV": {"HSE06": {"amorphous InGa₃Zn₂O₈": {"valence": 0.0, "conduction": 2.86}, "amorphous Al₂O₃": {"valence": 0.41, "conduction": 5.85}}, "HISS": {"amorphous InGa₃Zn₂O₈": {"valence": 0.0, "conduction": 3.81}, "amorphous Al₂O₃": {"valence": 0.36, "conduction": 6.87}}, "TASK": {"amorphous InGa₃Zn₂O₈": {"valence": 0.0, "conduction": 2.71}, "amorphous Al₂O₃": {"valence": 0.3, "conduction": 6.42}}, "r²SCAN": {"amorphous InGa₃Zn₂O₈": {"valence": 0.0, "conduction": 1.71}, "amorphous Al₂O₃": {"valence": 0.37, "conduction": 4.75}}}, "lowest held charges as the Fermi level rises through the gap of amorphous InGa₃Zn₂O₈": {"HSE06": ["+3"], "HISS": ["+3", "+1"], "TASK": ["+3", "+1"], "r²SCAN": ["+3"]}, "charge_transition_levels": [{"charges": "+3/+2", "eV": {"HSE06": 3.6, "HISS": 4.46, "TASK": 2.71}, "against amorphous InGa₃Zn₂O₈": {"over the conduction edge": ["HSE06", "HISS"], "in the gap": ["TASK"]}, "in_HSE06": {"both_charges_can_be_the_lowest": false, "mass_weighted_distortion_angstrom_root_u": 21.6, "note": "The two charges differ in their bonds, so the distortion and any relaxation energy include that rebonding, which may have a barrier.", "from the edges of amorphous InGa₃Zn₂O₈, eV": {"over_valence": 3.6, "under_conduction": -0.74}, "from the edges of amorphous Al₂O₃, eV": {"over_valence": 3.19, "under_conduction": 2.24}, "at the fixed atoms of charge +2": {"vertical_level_eV": 1.78, "relaxation_energy_eV": 1.82}, "eV in a cell of twice the area": 3.37}}, {"charges": "+3/+1", "eV": {"HSE06": 3.03, "HISS": 3.68, "TASK": 2.36, "r²SCAN": 2.13}, "against amorphous InGa₃Zn₂O₈": {"over the conduction edge": ["HSE06", "r²SCAN"], "in the gap": ["HISS", "TASK"]}, "in_HSE06": {"both_charges_can_be_the_lowest": true, "mass_weighted_distortion_angstrom_root_u": 22.4, "note": "The two charges differ in their bonds, so the distortion and any relaxation energy include that rebonding, which may have a barrier.", "from the edges of amorphous InGa₃Zn₂O₈, eV": {"over_valence": 3.03, "under_conduction": -0.17}, "from the edges of amorphous Al₂O₃, eV": {"over_valence": 2.62, "under_conduction": 2.81}, "eV in a cell of twice the area": 2.9}}, {"charges": "+2/+1", "eV": {"HSE06": 2.46, "HISS": 2.89, "TASK": 2.01}, "against amorphous InGa₃Zn₂O₈": {"in the gap": ["HSE06", "HISS", "TASK"]}, "in_HSE06": {"both_charges_can_be_the_lowest": false, "mass_weighted_distortion_angstrom_root_u": 8.8, "note": "The two charges differ in their bonds, so the distortion and any relaxation energy include that rebonding, which may have a barrier.", "from the edges of amorphous InGa₃Zn₂O₈, eV": {"over_valence": 2.46, "under_conduction": 0.4}, "from the edges of amorphous Al₂O₃, eV": {"over_valence": 2.05, "under_conduction": 3.38}, "at the fixed atoms of charge +1": {"vertical_level_eV": 1.35, "relaxation_energy_eV": 1.11}, "eV in a cell of twice the area": 2.44}}], "U = E(q+1) + E(q−1) − 2E(q), in eV, by q": {"+2": {"HSE06": -1.14, "HISS": -1.57, "TASK": -0.7}}, "charge_states": [{"charge": "+3", "formation_energy_eV": {"HSE06": -7.92, "HISS": -9.79, "r²SCAN": -5.63}, "in_HSE06": {"net_spin_moment_mu_B": 0, "atoms": [{"atom": "In271", "bonds_angstrom": {"O224": 2.12, "O247": 2.146, "O67": 2.168, "O265": 2.172, "O195": 2.354, "O110": 2.363}, "iao_charge": 1.22}, {"atom": "Ga6", "bonds_angstrom": {"O266": 1.824, "O75": 1.843, "O85": 1.851, "O258": 1.965}, "bond_angles_degrees": [93.2, 98.4, 100.8, 117.9, 119.7, 126.3], "iao_charge": 1.08, "iao_charge_in_the_clean_stack": 1.05}, {"atom": "O224", "bonds_angstrom": {"Zn50": 1.995, "In38": 2.113, "In271": 2.12, "In33": 2.205}, "bond_angles_degrees": [86.2, 97.3, 101.8, 103.9, 118.0, 142.8], "iao_charge": -0.94, "iao_charge_in_the_clean_stack": -0.94}, {"atom": "Ga32", "bonds_angstrom": {"O80": 1.852, "O257": 1.854, "O209": 1.866, "O256": 1.881}, "bond_angles_degrees": [82.2, 96.9, 102.8, 115.8, 121.8, 138.2], "iao_charge": 1.14, "iao_charge_in_the_clean_stack": 1.13}, {"atom": "O135", "bonds_angstrom": {"Al181": 1.815, "Zn48": 2.01, "Ga5": 2.089, "Ga34": 2.129}, "bond_angles_degrees": [82.3, 89.5, 101.5, 102.1, 121.8, 146.0], "iao_charge": -0.91, "iao_charge_in_the_clean_stack": -0.84}, {"atom": "In38", "bonds_angstrom": {"O241": 2.093, "O224": 2.113, "O104": 2.13, "O266": 2.213, "O132": 2.282}, "iao_charge": 1.24, "iao_charge_in_the_clean_stack": 1.24}, {"atom": "O110", "bonds_angstrom": {"Ga29": 1.846, "In21": 2.178, "In271": 2.363}, "bond_angles_degrees": [91.3, 102.6, 146.4], "iao_charge": -0.81, "iao_charge_in_the_clean_stack": -0.81}, {"atom": "Zn48", "bonds_angstrom": {"O93": 1.886, "O76": 2.001, "O135": 2.01, "O67": 2.022}, "bond_angles_degrees": [86.0, 87.3, 90.5, 109.9, 143.4, 154.7], "iao_charge": 1.53, "iao_charge_in_the_clean_stack": 1.52}], "new_bonds_angstrom": {"Ga3–O103": 2.09, "In33–O75": 2.21, "Ga34–O135": 2.13, "Zn46–O136": 2.25, "Zn48–O135": 2.01, "O67–In271": 2.17, "O73–Al181": 2.17, "O110–In271": 2.36, "O195–In271": 2.35, "O224–In271": 2.12, "O247–In271": 2.15, "O265–In271": 2.17}, "broken_bonds_angstrom": {"Ga6–O224": 3.0, "Ga32–O135": 3.06, "In38–O110": 2.61, "Zn48–O247": 3.2, "Zn54–O265": 2.39, "Zn56–O75": 2.86}, "largest_move_of_a_host_atom_angstrom": {"within 5 Å": 1.06, "beyond": 0.61}, "included_correction_for_periodic_images_eV": 0.39, "near_atoms_angstrom": {"In271": [0.39, -0.13, -0.25], "O224": [-0.51, -1.03, 1.44], "O195": [-1.92, -0.23, -0.68], "O110": [0.04, 1.69, 1.21], "O67": [0.08, 0.54, -2.29], "O247": [1.13, -1.99, -1.02], "O265": [2.45, 0.57, -0.23], "Zn50": [-2.31, -1.52, 0.74], "Ga24": [-2.61, 1.35, 0.15], "In33": [0.54, -2.87, 0.84], "Ga34": [-1.61, -0.23, -2.64], "In38": [-0.94, 0.2, 3.11], "O231": [-1.81, 2.34, -1.38], "In21": [2.11, 2.34, 0.98], "O237": [2.1, -1.91, 1.8], "In22": [0.06, 2.65, -2.29], "O132": [-2.9, 0.44, 1.97], "O243": [-1.45, -3.24, 0.0], "Ga29": [-0.85, 3.28, 1.5], "Zn48": [0.82, -0.52, -3.84], "O241": [0.76, -0.38, 4.18], "O76": [2.56, 0.41, -3.53], "O75": [-0.38, -3.57, 2.72], "O256": [-3.3, 0.34, -3.06], "O104": [-1.64, 2.06, 3.87], "O258": [-3.49, -2.41, 2.02], "O135": [-1.0, -0.31, -4.67], "Ga6": [-2.02, -2.91, 3.23], "O266": [-2.12, -1.35, 4.16], "O93": [1.72, -1.97, -4.64], "Ga5": [-1.67, -2.28, -4.78], "O257": [-3.5, -1.92, -4.7], "Ga32": [-4.06, -0.15, -4.71], "Al181": [-0.61, 0.65, -6.16], "O85": [-2.79, -4.42, 3.98], "O80": [5.16, 0.31, -4.5], "O209": [-4.33, 0.61, -6.39]}}, "change of HSE06's formation energy in a cell of twice the area, eV": 0.29, "higher_forms_without_the_electronic_search": {"r²SCAN": [{"eV_higher": 0.29, "net_spin_moment_mu_B": 0, "new_bonds_angstrom": {"In33–O75": 2.26, "Ga34–O135": 2.2, "Zn48–O135": 2.01, "O67–In271": 2.27, "O73–Al181": 2.17, "O110–In271": 2.26, "O195–In271": 2.32, "O237–In271": 2.48, "O247–In271": 2.15, "O265–In271": 2.18}, "broken_bonds_angstrom": {"Ga32–O135": 3.06, "Zn48–O247": 3.12}}, {"eV_higher": 0.82, "net_spin_moment_mu_B": 0, "new_bonds_angstrom": {"In21–O68": 2.15, "Ga34–O135": 1.99, "In38–O138": 2.42, "Zn59–O90": 2.21, "Zn60–O81": 2.07, "O110–In271": 2.04, "O224–In271": 2.07, "O237–In271": 2.07, "O241–In271": 2.12}, "broken_bonds_angstrom": {"Ga24–O132": 3.2, "Ga32–O135": 2.75, "In33–O224": 3.37, "Ga34–O195": 2.33, "In38–O110": 3.84, "Zn59–O241": 2.81}}]}}, {"charge": "+2", "formation_energy_eV": {"HSE06": -4.32, "HISS": -5.33}, "in_HSE06": {"net_spin_moment_mu_B": 1, "atoms": [{"atom": "In271", "bonds_angstrom": {"O110": 2.143, "O195": 2.327, "O224": 2.373, "O265": 2.376, "O237": 2.395}, "iao_charge": 0.98}, {"atom": "Ga32", "bonds_angstrom": {"O257": 1.864, "O80": 1.866, "O209": 1.873, "O256": 1.891}, "bond_angles_degrees": [81.4, 96.9, 103.0, 115.4, 120.1, 140.0], "iao_charge": 1.14, "iao_charge_in_the_clean_stack": 1.13}, {"atom": "O135", "bonds_angstrom": {"Al181": 1.773, "Ga5": 2.008, "Ga34": 2.015}, "bond_angles_degrees": [93.2, 124.7, 141.7], "iao_charge": -0.84, "iao_charge_in_the_clean_stack": -0.84}, {"atom": "In33", "bonds_angstrom": {"O247": 2.077, "O237": 2.098, "O243": 2.114, "O242": 2.116}, "bond_angles_degrees": [97.5, 99.7, 104.7, 107.5, 117.0, 127.5], "iao_charge": 1.07, "iao_charge_in_the_clean_stack": 1.18}, {"atom": "O224", "bonds_angstrom": {"Zn50": 1.973, "Ga6": 2.026, "In38": 2.084, "In271": 2.373}, "bond_angles_degrees": [86.8, 90.1, 94.6, 101.5, 121.4, 162.8], "iao_charge": -0.95, "iao_charge_in_the_clean_stack": -0.94}, {"atom": "In38", "bonds_angstrom": {"O241": 2.065, "O104": 2.072, "O224": 2.084, "O266": 2.172, "O132": 2.266}, "iao_charge": 1.23, "iao_charge_in_the_clean_stack": 1.24}, {"atom": "O110", "bonds_angstrom": {"Ga29": 1.863, "In271": 2.143, "In21": 2.216}, "bond_angles_degrees": [93.2, 102.8, 149.0], "iao_charge": -0.8, "iao_charge_in_the_clean_stack": -0.81}], "new_bonds_angstrom": {"In21–O68": 2.21, "Ga34–O135": 2.02, "Zn60–O81": 2.13, "O110–In271": 2.14, "O195–In271": 2.33, "O224–In271": 2.37, "O237–In271": 2.4, "O265–In271": 2.38}, "broken_bonds_angstrom": {"Ga32–O135": 2.84, "In33–O224": 3.07, "In38–O110": 2.74}, "largest_move_of_a_host_atom_angstrom": {"within 5 Å": 0.55, "beyond": 0.56}, "hirshfeld_spins": {"In271": 0.27, "In33": 0.09, "O237": 0.09, "O195": 0.05}, "hyperfine_couplings_MHz": [{"atom": "In271", "isotope": "In-115", "isotropic": 6452.5, "principal_values": [6413.4, 6418.5, 6525.6]}, {"atom": "In33", "isotope": "In-115", "isotropic": 920.2, "principal_values": [897.3, 901.7, 961.5]}, {"atom": "O237", "isotope": "O-17", "isotropic": -113.7, "principal_values": [-143.0, -99.7, -98.3]}, {"atom": "O195", "isotope": "O-17", "isotropic": -68.0, "principal_values": [-83.1, -60.5, -60.3]}], "localised_orbitals": [{"eV": 2.18, "spin": "up", "filling": 1.0, "share_on_the_near_atoms": 0.73, "largest_shares": {"In271": 0.24, "O237": 0.09, "In33": 0.08, "O195": 0.06}}], "included_correction_for_periodic_images_eV": 0.22, "near_atoms_angstrom": {"In271": [0.24, -0.07, 0.29], "O195": [-1.95, -0.15, -0.49], "O67": [0.11, 0.45, -2.17], "O110": [0.01, 1.76, 1.37], "O224": [-1.01, -1.15, 1.99], "O265": [2.47, 0.6, -0.19], "O237": [1.71, -1.56, 1.46], "In33": [0.74, -2.88, 0.15], "Zn50": [-2.43, -1.58, 0.68], "Ga24": [-2.69, 1.42, 0.28], "Ga34": [-1.54, -0.18, -2.71], "O231": [-1.81, 2.36, -1.34], "O247": [1.75, -2.34, -1.58], "In21": [2.1, 2.4, 0.98], "Zn48": [1.06, -1.13, -3.0], "In22": [0.06, 2.54, -2.26], "O243": [-1.34, -3.22, -0.03], "In38": [-1.25, 0.39, 3.37], "Ga29": [-0.88, 3.38, 1.59], "O132": [-3.14, 0.69, 2.17], "O241": [0.54, -0.16, 4.24], "O256": [-3.3, 0.31, -2.98], "Ga6": [-1.85, -2.56, 3.18], "O135": [-1.16, -0.28, -4.69], "O104": [-1.72, 2.34, 3.91], "O242": [1.63, -4.7, 0.74], "O266": [-2.43, -1.17, 4.32], "Ga5": [-1.57, -2.25, -4.78], "O257": [-3.44, -1.95, -4.64], "Al181": [-0.53, 0.68, -6.04], "Ga32": [-4.0, -0.18, -4.67], "O80": [5.18, 0.22, -4.49], "O209": [-4.29, 0.55, -6.37]}}, "change of HSE06's formation energy in a cell of twice the area, eV": 0.05}, {"charge": "+1", "formation_energy_eV": {"HSE06": -1.85, "HISS": -2.43, "r²SCAN": -1.38}, "in_HSE06": {"net_spin_moment_mu_B": 0, "atoms": [{"atom": "In271", "bonds_angstrom": {"O110": 2.217, "O195": 2.235, "O67": 2.406, "In33": 2.755}, "bond_angles_degrees": [81.9, 97.7, 103.9, 106.8, 114.4, 135.6], "iao_charge": 0.7}, {"atom": "Ga32", "bonds_angstrom": {"O80": 1.855, "O257": 1.863, "O209": 1.874, "O256": 1.885}, "bond_angles_degrees": [81.4, 97.0, 104.3, 115.4, 121.6, 138.2], "iao_charge": 1.14, "iao_charge_in_the_clean_stack": 1.13}, {"atom": "O135", "bonds_angstrom": {"Al181": 1.759, "Ga34": 1.88, "Ga5": 2.055}, "bond_angles_degrees": [91.8, 131.5, 134.5], "iao_charge": -0.83, "iao_charge_in_the_clean_stack": -0.84}, {"atom": "In33", "bonds_angstrom": {"O237": 2.049, "O247": 2.115, "O243": 2.187, "O242": 2.218, "In271": 2.755}, "iao_charge": 0.97, "iao_charge_in_the_clean_stack": 1.18}, {"atom": "O224", "bonds_angstrom": {"Ga6": 1.91, "Zn50": 1.948, "In38": 2.086}, "bond_angles_degrees": [92.2, 98.0, 118.1], "iao_charge": -0.96, "iao_charge_in_the_clean_stack": -0.94}, {"atom": "Ga34", "bonds_angstrom": {"O256": 1.813, "O67": 1.819, "O135": 1.88, "O121": 1.881}, "bond_angles_degrees": [85.3, 99.2, 100.7, 106.2, 115.2, 137.4], "iao_charge": 1.03, "iao_charge_in_the_clean_stack": 1.02}, {"atom": "O195", "bonds_angstrom": {"Ga24": 1.859, "Zn50": 1.914, "In271": 2.235}, "bond_angles_degrees": [93.0, 102.0, 112.0], "iao_charge": -0.99, "iao_charge_in_the_clean_stack": -0.97}, {"atom": "In38", "bonds_angstrom": {"O241": 2.044, "O224": 2.086, "O104": 2.097, "O266": 2.212, "O132": 2.23}, "iao_charge": 1.23, "iao_charge_in_the_clean_stack": 1.24}], "new_bonds_angstrom": {"In33–In271": 2.76, "Ga34–O135": 1.88, "Zn60–O81": 2.14, "O67–In271": 2.41, "O110–In271": 2.22, "O195–In271": 2.23}, "broken_bonds_angstrom": {"Ga32–O135": 2.8, "In33–O224": 2.95, "Ga34–O195": 2.75, "In38–O110": 2.73}, "largest_move_of_a_host_atom_angstrom": {"within 5 Å": 0.64, "beyond": 0.39}, "localised_orbitals": [{"eV": 1.76, "spin": "both", "filling": 1.0, "share_on_the_near_atoms": 0.83, "largest_shares": {"In271": 0.31, "O237": 0.09, "In33": 0.08, "O247": 0.06}}], "included_correction_for_periodic_images_eV": 0.03, "near_atoms_angstrom": {"In271": [0.0, 0.0, 0.0], "O110": [-0.06, 1.78, 1.32], "O195": [-2.2, -0.16, -0.38], "O67": [0.03, 0.51, -2.35], "O224": [-1.03, -1.3, 2.14], "In33": [0.82, -2.62, 0.25], "O265": [2.73, 0.6, -0.15], "Zn50": [-2.4, -1.65, 0.8], "Ga24": [-2.83, 1.42, 0.37], "O231": [-1.82, 2.36, -1.28], "In21": [2.06, 2.32, 0.97], "O237": [2.03, -1.87, 1.73], "Zn48": [1.12, -1.16, -2.95], "O247": [1.81, -2.38, -1.6], "Ga34": [-1.52, -0.15, -3.04], "O243": [-1.27, -3.18, -0.05], "In22": [0.02, 2.61, -2.25], "In38": [-1.24, 0.38, 3.35], "O121": [-1.16, -1.99, -2.99], "O132": [-3.15, 0.7, 2.25], "O241": [0.51, -0.02, 4.33], "O256": [-3.28, 0.3, -3.05], "Ga6": [-1.77, -2.59, 3.34], "O104": [-1.73, 2.33, 3.94], "O242": [1.58, -4.65, 0.73], "O135": [-1.24, -0.3, -4.9], "O266": [-2.45, -1.16, 4.38], "Ga5": [-1.61, -2.32, -4.85], "O257": [-3.46, -1.97, -4.7], "Al181": [-0.49, 0.72, -6.12], "Ga32": [-4.03, -0.2, -4.71], "O80": [5.18, 0.24, -4.54], "O209": [-4.29, 0.55, -6.4]}}, "change of HSE06's formation energy in a cell of twice the area, eV": 0.03, "higher_forms_without_the_electronic_search": {"r²SCAN": [{"eV_higher": 0.33, "net_spin_moment_mu_B": 0, "new_bonds_angstrom": {"Ga2–O237": 2.06, "In21–O68": 2.21, "Ga29–O261": 2.17, "In33–In271": 2.76, "Ga39–O72": 2.09, "Zn59–O90": 2.02, "O110–In271": 2.15, "O224–In271": 2.12, "O237–In271": 2.2, "O241–In271": 2.26}, "broken_bonds_angstrom": {"In33–O224": 3.35, "In33–O237": 3.36, "In38–O110": 3.61, "Zn59–O241": 3.42}}, {"eV_higher": 0.41, "net_spin_moment_mu_B": 0, "new_bonds_angstrom": {"Ga4–O247": 1.87, "In21–O68": 2.19, "Ga34–O224": 2.21, "In38–In271": 2.85, "Zn45–O93": 2.08, "Zn48–O224": 2.01, "Zn50–O227": 2.01, "Zn58–O257": 2.05, "O110–In271": 2.16, "O195–In271": 2.44, "O224–In271": 2.12, "O237–In271": 2.24}, "broken_bonds_angstrom": {"Ga4–O227": 2.92, "Ga6–O224": 5.3, "In38–O110": 3.01, "In38–O224": 4.79, "Zn48–O247": 2.87, "Zn50–O224": 3.3, "Zn58–O243": 3.46}}, {"eV_higher": 0.8, "net_spin_moment_mu_B": 0, "new_bonds_angstrom": {"Ga1–O265": 2.16, "Ga20–O67": 2.01, "In22–Ga34": 2.64, "Ga34–O135": 1.91, "Ga39–O72": 2.19, "Zn48–O121": 2.15, "O67–In271": 2.11, "O110–In271": 2.12, "O195–In271": 2.16, "O224–In271": 2.17, "O237–In271": 2.21}, "broken_bonds_angstrom": {"Ga32–O135": 2.7, "In33–O224": 3.24, "Ga34–O67": 3.17, "Ga34–O195": 2.86, "Ga35–O256": 2.7, "In38–O110": 2.77}}]}}], "charges_tried_and_not_held": {"HSE06": {"0": "an electron lay in the stack's own empty states, wholly or in part"}, "r²SCAN": {"+4": "the charge or a change of bonds went elsewhere in the stack", "+2": "an electron lay in the stack's own empty states, wholly or in part", "0": "an electron lay in the stack's own empty states, wholly or in part"}}, "agreement_of_the_functionals": {"formation_energies_of_one_sign": "3 of 3"}, "run_times": ["r²SCAN relaxation in our DFT code, 23 runs (270 to 271 atoms): 85 to 2,002 s each on 16 vCPUs (AMD EPYC, AMD EPYC 9755, Intel Xeon, Intel Xeon 6975P-C).", "search of the defect's forms with the learned potential PET-MAD, 2 runs (271 atoms): 536 to 602 s each on 16 vCPUs (AMD EPYC).", "r²SCAN single point with a search for lower states in our DFT code, 3 runs (270 to 271 atoms): 137 to 251 s each on 16 vCPUs (AMD EPYC, Intel Xeon 6975P-C).", "r²SCAN rough single points on the proposed forms in our DFT code, 3 runs (271 atoms): 32 to 386 s each on 16 vCPUs (AMD EPYC, Intel Xeon).", "relaxations with a learned potential, and not DFT, 3 runs (271 atoms): 10 to 17 s each on one shared H100.", "HSE06 relaxation in our DFT code, 2 runs (270 to 540 atoms): 25 to 29 s each on one H200.", "HSE06 single point with a search for lower states in our DFT code (270 atoms): 588 s on 32 vCPUs (AMD EPYC).", "HSE06 relaxation in our DFT code, 8 runs (271 to 541 atoms): 18 to 85 s each on one H100.", "HSE06 single point with a search for lower states in our DFT code, 5 runs (271 atoms): 37 to 41 s each on one H100.", "HISS single point with a search for lower states in our DFT code, 3 runs (271 atoms): 52 to 53 s each on one H100.", "HISS single point with a search for lower states in our DFT code (270 atoms): 559 s on 32 vCPUs (AMD EPYC).", "TASK single point with a search for lower states in our DFT code, 3 runs (271 atoms): 14 to 16 s each on one H100.", "TASK single point with a search for lower states in our DFT code (270 atoms): 145 s on 16 vCPUs (AMD EPYC).", "r²SCAN relaxation in our DFT code (270 atoms): 17 s on one H100."]}